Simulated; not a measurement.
{"material": "amorphous SiO₂/largely crystalline HfO₂ with an oxide layer of 50% Ge and 50% La", "family": "dipole layers between amorphous silica and largely crystalline hafnia", "design": {"dopant": "Ge", "codopant": "La", "share": 50}, "added_cations_1e14_per_cm2": {"Ge": 3.63, "La": 3.63}, "method": "Learned potentials made this structure. NEP89 quenched the two films, and PET-MAD relaxed them, and then, with every mass set to 25 u, melted the middle of the stack at 5000 K, held it at 3200 K for 4.5 ps, cooled it to 1400 K in 9 ps and then to 100 K, and relaxed it. r²SCAN at 500 eV (PAW, Γ point, dipole correction) then relaxed it for up to 12 steps, towards 0.12 eV/Å. Atoms tagged 0 stayed where the potentials put them, and those tagged 2 moved as one body. The undoped stacks' and crystalline oxides' values were calculated beforehand in the DFT code, with the same PAW files. A threshold shift is the vacuum step of a blank, which is the same stack with a layer of HfO₂, less this stack's.", "check_against_measurements": "This method missed its check: for six elements, differences between mean shifts were 0.32 V off, where 0.25 was allowed and predicting no change gives 0.44. That supports a large change's direction, and not its size. The other quantities are unchecked. No measured shift was compared for Ge.", "limits": "There is no silicon channel, gate metal or fixed charge, and the layer was put at the interface by hand. The potentials have no explicit long-range electrostatics. PET-MAD's energies favour large dipoles more than r²SCAN's do, so it probably exaggerates differences between layers. The slab's free faces can set its gap. The melt's height is fixed by an assumed volume for each oxide, which the added thickness mostly repeats.", "note": "This is one small glass. Its step scatters from glass to glass by 0.6 to 1.2 V, depending on the layer, so only the mean of many is a prediction. A state's shares are as the DFT code divides it among the atoms, and another division would give other shares.", "zero_of_the_shifts": "The blank only adds HfO₂ to HfO₂, which should shift nothing, yet its vacuum step lies 0.26 ± 0.05 V from that of the stack with no layer, for an unknown cause. So the zero of these shifts is unsure by about that much, and those from the blank were mostly more negative than the measured ones.", "threshold_shift_of_all_cells_V": {"mean": -0.325, "standard_error": 0.071, "cells": 128, "mean_from_the_stack_with_no_layer": -0.06}, "r2SCAN": {"vacuum_step_hafnia_less_silica_eV": -1.104, "slab_gap_eV": 4.073, "highest_filled_state_shares": {"O": 0.95, "Si": 0.0, "Hf": 0.05, "La": 0.0, "Ge": 0.0}, "lowest_empty_state_shares": {"O": 0.55, "Si": 0.02, "Hf": 0.08, "La": 0.12, "Ge": 0.23}, "threshold_shift_V": -0.791, "largest_force_left_eV_per_angstrom": 0.11, "dopants": {"Ge": {"effective_coordination_number": 4.38, "oxygen_bond_angstrom": 1.795, "share_of_its_oxygens_on_Si": 0.2, "share_of_its_oxygens_on_Hf": 0.6}, "La": {"effective_coordination_number": 5.96, "oxygen_bond_angstrom": 2.444, "share_of_its_oxygens_on_Si": 0.44, "share_of_its_oxygens_on_Hf": 0.56}}, "Si_O_Si_bridges": 42, "oxygens_on_one_Si": 12, "O_O_bonds": 0}, "structure_from_the_learned_potentials": {"cell_angstrom": [10.5, 10.5, 29.0], "elements": "O O O O Si Si O Si Si Si Si O O Si O O O O Si O O O Si O O O Si Si O Si Si Si Si O O O O Si O O O Si O Si O O O O Si O O O O O O Si Si O Si O O O O O Si O O O O Si O O Hf O O O O O O O O O O O O O O Hf O Hf O Hf O O Hf O O O O O Hf Hf O Hf O O O O O Hf O Hf Hf Hf O Hf O Hf O Hf O O O O O O Hf Hf Hf O Hf O O O Hf Hf Hf O O O O Hf Hf O O La O O O O La Ge O O O La O O O La Ge Ge O O Ge O", "tags": "1110011010111111010010010010010001010111011110111000001101001110101001011121111211222112221122121211212122222221122212121212111222121121211211121111111111111111111111", "positions_angstrom": [[2.052, 3.295, 10.551], [2.838, 6.412, 12.557], [1.674, 4.11, 12.953], [1.158, 9.436, 7.122], [10.282, 9.322, 7.928], [7.561, 4.825, 11.278], [5.927, 1.595, 12.479], [3.871, 9.848, 6.436], [2.641, 3.051, 12.07], [7.702, 5.45, 6.388], [3.63, 0.277, 9.312], [4.806, 7.474, 10.921], [1.066, 5.678, 10.851], [1.196, 7.657, 15.92], [6.886, 0.279, 14.518], [0.279, 6.226, 13.384], [6.388, 6.367, 6.188], [0.536, 10.106, 12.071], [8.786, 3.986, 8.781], [4.925, 8.612, 6.266], [10.348, 4.262, 9.092], [4.45, 1.598, 8.758], [5.206, 7.167, 6.949], [10.266, 1.449, 10.821], [5.641, 7.363, 8.514], [8.546, 9.056, 5.348], [4.858, 8.946, 11.608], [4.771, 2.083, 7.244], [7.656, 3.997, 5.653], [1.296, 4.51, 9.744], [1.164, 9.407, 5.51], [3.706, 4.853, 7.844], [9.131, 0.048, 5.751], [4.671, 5.104, 9.181], [3.899, 6.18, 6.909], [8.062, 3.723, 10.195], [9.299, 10.493, 7.381], [9.132, 6.139, 13.487], [8.375, 0.503, 12.38], [6.712, 4.105, 12.42], [9.624, 7.906, 7.468], [0.704, 0.136, 10.481], [3.867, 8.853, 12.927], [9.922, 0.898, 12.355], [6.27, 9.479, 12.196], [0.422, 7.996, 5.102], [4.393, 10.05, 10.523], [6.756, 5.955, 10.496], [5.41, 6.439, 9.804], [3.931, 3.467, 7.013], [6.352, 2.299, 7.112], [4.395, 0.877, 6.201], [0.125, 0.099, 5.045], [2.744, 9.601, 5.252], [1.942, 6.302, 16.405], [5.537, 3.11, 12.914], [9.46, 7.758, 5.832], [0.037, 9.523, 9.505], [7.792, 2.586, 6.459], [8.871, 6.288, 5.612], [8.768, 5.604, 12.0], [10.467, 1.607, 13.679], [10.158, 7.205, 16.059], [8.246, 1.367, 5.469], [6.851, 0.326, 12.92], [8.867, 2.793, 7.67], [4.179, 3.57, 12.146], [2.251, 5.004, 8.543], [7.91, 5.144, 7.993], [1.438, 5.666, 12.412], [3.472, 9.816, 8.024], [2.137, 0.558, 9.894], [9.595, 4.3, 19.664], [3.162, 1.078, 18.263], [1.458, 9.478, 23.953], [0.514, 4.21, 17.92], [9.235, 9.776, 15.659], [2.217, 7.735, 18.784], [5.636, 3.9, 18.198], [6.701, 5.98, 23.955], [3.244, 9.579, 20.293], [0.284, 2.566, 19.947], [1.773, 7.728, 22.136], [9.516, 9.483, 23.903], [9.512, 5.987, 23.91], [8.929, 2.513, 15.805], [8.512, 8.206, 18.142], [5.553, 0.73, 23.524], [4.303, 4.237, 21.943], [8.145, 5.983, 22.433], [4.337, 6.468, 17.82], [4.189, 7.776, 19.564], [4.303, 0.73, 21.938], [7.028, 4.232, 22.14], [8.39, 8.053, 15.932], [7.028, 0.731, 22.139], [3.392, 5.882, 20.167], [4.259, 5.99, 23.901], [8.445, 5.986, 20.322], [8.281, 3.883, 18.243], [5.557, 4.232, 23.527], [1.932, 9.715, 18.445], [7.027, 7.732, 22.142], [1.592, 2.506, 18.406], [1.776, 0.73, 22.136], [9.555, 0.732, 21.949], [9.515, 2.481, 23.904], [6.702, 9.482, 23.955], [1.773, 4.234, 22.13], [2.891, 9.479, 22.419], [4.26, 9.483, 23.892], [9.754, 0.703, 19.784], [1.977, 5.784, 18.322], [0.31, 0.73, 23.53], [9.554, 4.234, 21.95], [5.552, 7.731, 23.528], [8.883, 4.954, 14.568], [0.311, 4.23, 23.531], [3.056, 4.022, 18.186], [0.308, 7.729, 23.534], [8.374, 0.622, 18.24], [1.457, 5.976, 23.954], [6.128, 0.34, 19.181], [1.458, 2.484, 23.947], [4.075, 0.455, 15.597], [5.556, 2.48, 20.271], [4.347, 0.808, 19.887], [2.893, 5.981, 22.422], [8.143, 9.482, 22.432], [4.26, 2.482, 23.892], [6.978, 2.348, 18.826], [6.702, 2.481, 23.951], [6.081, 8.191, 19.427], [0.585, 0.762, 18.202], [8.145, 2.481, 22.43], [9.571, 7.663, 19.841], [2.892, 2.483, 22.417], [8.32, 9.517, 20.299], [3.026, 2.538, 20.266], [9.555, 7.728, 21.949], [1.452, 9.118, 16.605], [4.374, 4.064, 19.766], [8.048, 0.792, 16.089], [4.302, 7.73, 21.94], [0.327, 6.088, 19.527], [1.908, 0.176, 14.34], [1.913, 8.066, 14.481], [4.266, 6.058, 14.783], [4.102, 9.305, 17.98], [8.36, 2.385, 20.332], [0.302, 3.624, 15.13], [5.014, 6.778, 16.252], [6.75, 6.599, 16.237], [5.482, 3.329, 14.517], [2.592, 1.628, 12.779], [7.299, 4.206, 16.058], [0.346, 9.364, 19.796], [8.405, 7.471, 13.984], [1.859, 2.322, 16.181], [4.198, 2.68, 16.319], [4.922, 9.757, 16.5], [7.218, 9.411, 18.791], [6.45, 1.899, 16.858], [4.637, 8.342, 15.484], [3.448, 7.389, 13.868], [6.677, 9.528, 16.889]]}, "structure_after_r2SCAN": {"cell_angstrom": [10.5, 10.5, 29.0], "elements": "O O O O Si Si O Si Si Si Si O O Si O O O O Si O O O Si O O O Si Si O Si Si Si Si O O O O Si O O O Si O Si O O O O Si O O O O O O Si Si O Si O O O O O Si O O O O Si O O Hf O O O O O O O O O O O O O O Hf O Hf O Hf O O Hf O O O O O Hf Hf O Hf O O O O O Hf O Hf Hf Hf O Hf O Hf O Hf O O O O O O Hf Hf Hf O Hf O O O Hf Hf Hf O O O O Hf Hf O O La O O O O La Ge O O O La O O O La Ge Ge O O Ge O", "tags": "1110011010111111010010010010010001010111011110111000001101001110101001011121111211222112221122121211212122222221122212121212111222121121211211121111111111111111111111", "positions_angstrom": [[1.994, 3.264, 10.504], [2.792, 6.437, 12.509], [1.708, 4.097, 12.916], [1.158, 9.436, 7.122], [10.282, 9.322, 7.928], [7.541, 4.803, 11.262], [5.892, 1.555, 12.335], [3.871, 9.848, 6.436], [2.63, 3.031, 11.998], [7.702, 5.45, 6.388], [3.615, 0.284, 9.3], [4.741, 7.439, 10.888], [1.032, 5.652, 10.84], [1.08, 7.665, 15.816], [6.769, 0.22, 14.401], [0.253, 6.136, 13.392], [6.388, 6.367, 6.188], [0.493, 10.121, 12.024], [8.786, 3.986, 8.781], [4.925, 8.612, 6.266], [10.338, 4.283, 9.053], [4.45, 1.598, 8.758], [5.206, 7.167, 6.949], [10.214, 1.437, 10.734], [5.641, 7.363, 8.514], [8.546, 9.056, 5.348], [4.811, 8.911, 11.563], [4.771, 2.083, 7.244], [7.656, 3.997, 5.653], [1.276, 4.507, 9.719], [1.164, 9.407, 5.51], [3.706, 4.853, 7.844], [9.131, 0.048, 5.751], [4.685, 5.086, 9.159], [3.899, 6.18, 6.909], [8.055, 3.709, 10.182], [9.299, 10.493, 7.381], [9.096, 6.151, 13.436], [8.324, 0.479, 12.298], [6.705, 4.056, 12.398], [9.624, 7.906, 7.468], [0.692, 0.143, 10.44], [3.834, 8.845, 12.883], [9.857, 0.897, 12.261], [6.252, 9.419, 12.092], [0.422, 7.996, 5.102], [4.344, 10.031, 10.504], [6.726, 5.942, 10.507], [5.393, 6.427, 9.792], [3.931, 3.467, 7.013], [6.352, 2.299, 7.112], [4.395, 0.877, 6.201], [0.125, 0.099, 5.045], [2.744, 9.601, 5.252], [1.821, 6.308, 16.3], [5.491, 3.059, 12.798], [9.46, 7.758, 5.832], [0.04, 9.499, 9.5], [7.792, 2.586, 6.459], [8.871, 6.288, 5.612], [8.759, 5.578, 11.962], [10.398, 1.645, 13.56], [10.044, 7.232, 16.02], [8.246, 1.367, 5.469], [6.792, 0.281, 12.806], [8.867, 2.793, 7.67], [4.172, 3.538, 11.978], [2.251, 5.004, 8.543], [7.91, 5.144, 7.993], [1.425, 5.645, 12.391], [3.472, 9.816, 8.024], [2.115, 0.585, 9.853], [9.384, 4.299, 19.53], [2.972, 1.078, 18.146], [1.236, 9.479, 23.824], [0.319, 4.207, 17.802], [9.093, 9.786, 15.587], [2.022, 7.731, 18.672], [5.43, 3.869, 18.048], [6.478, 5.98, 23.827], [3.035, 9.589, 20.17], [0.076, 2.571, 19.827], [1.55, 7.728, 22.007], [9.294, 9.484, 23.774], [9.29, 5.988, 23.782], [8.765, 2.503, 15.63], [8.318, 8.205, 18.029], [5.331, 0.731, 23.396], [4.081, 4.238, 21.814], [7.923, 5.984, 22.305], [4.195, 6.45, 17.759], [3.99, 7.773, 19.468], [4.081, 0.731, 21.809], [6.806, 4.233, 22.011], [8.274, 8.059, 15.831], [6.805, 0.732, 22.011], [3.159, 5.87, 20.05], [4.037, 5.991, 23.772], [8.222, 5.978, 20.188], [8.087, 3.867, 18.108], [5.335, 4.232, 23.399], [1.737, 9.713, 18.343], [6.805, 7.732, 22.014], [1.398, 2.506, 18.299], [1.554, 0.731, 22.007], [9.333, 0.732, 21.821], [9.292, 2.482, 23.776], [6.48, 9.482, 23.827], [1.551, 4.235, 22.001], [2.669, 9.48, 22.291], [4.038, 9.483, 23.764], [9.547, 0.707, 19.659], [1.774, 5.786, 18.218], [0.088, 0.73, 23.402], [9.332, 4.235, 21.822], [5.33, 7.732, 23.4], [8.776, 5.014, 14.54], [0.089, 4.231, 23.403], [2.858, 4.025, 18.061], [0.086, 7.729, 23.405], [8.192, 0.651, 18.117], [1.235, 5.977, 23.825], [5.93, 0.339, 19.054], [1.235, 2.484, 23.818], [3.923, 0.44, 15.501], [5.346, 2.485, 20.137], [4.149, 0.814, 19.767], [2.671, 5.982, 22.294], [7.921, 9.482, 22.303], [4.038, 2.483, 23.763], [6.776, 2.343, 18.694], [6.479, 2.482, 23.823], [5.876, 8.19, 19.327], [0.396, 0.762, 18.1], [7.923, 2.482, 22.302], [9.365, 7.659, 19.723], [2.67, 2.484, 22.289], [8.102, 9.525, 20.174], [2.821, 2.545, 20.138], [9.333, 7.729, 21.821], [1.318, 9.135, 16.487], [4.175, 4.074, 19.628], [7.889, 0.796, 15.98], [4.08, 7.731, 21.811], [0.108, 6.092, 19.399], [1.783, 0.171, 14.279], [1.806, 8.069, 14.382], [4.147, 6.022, 14.737], [3.907, 9.289, 17.88], [8.147, 2.392, 20.207], [0.172, 3.624, 15.003], [4.884, 6.749, 16.197], [6.621, 6.605, 16.124], [5.353, 3.257, 14.393], [2.575, 1.625, 12.729], [7.14, 4.197, 15.922], [0.131, 9.357, 19.674], [8.391, 7.512, 13.871], [1.695, 2.303, 16.057], [4.031, 2.676, 16.203], [4.748, 9.741, 16.413], [7.007, 9.395, 18.674], [6.287, 1.894, 16.717], [4.472, 8.306, 15.419], [3.382, 7.404, 13.835], [6.497, 9.522, 16.789]]}, "run_times": ["melt and quench of 2 cells with the learned potential PET-MAD, 64 runs (166 atoms): 2,904 to 7,029 s each on 4 vCPUs (AMD EPYC, Intel Xeon).", "r²SCAN relaxation, 128 runs (166 atoms): 100 to 1,535 s each on 16 vCPUs (AMD EPYC, Intel Xeon).", "HSE06 single point, 4 runs (166 atoms): 404 to 807 s each on 16 vCPUs (AMD EPYC, Intel Xeon)."]}